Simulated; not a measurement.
{"subject": "A step of wet etching: the Ge–Ge bond of GeH₃–GeH₃, attacked in water by HF, with 3 further water molecules", "context": "The cluster is a free molecule that stands for one site of germanium, with no lattice to hold it. The etchant is met in dilute HF. Clusters and etchants are crossed systematically, so this needn't be a workable etch, and one step's rate isn't a film's etch rate.", "cluster_smiles": "[GeH3:1][GeH3:2]", "etchant_smiles": "[FH:3]", "numbered_atoms": "1 is the centre, 2 leaves it, and 3 or an atom like it attacks. Protons on N, O, S and halogens are free to move, so the names are of the starting forms.", "total_charge": 0, "method": {"search": "A learned potential (OrbMol-v2), with a correction for the solvent that we fitted to DFT, searched at random for the complexes, intermediates and saddles, with protons passing directly or by way of the other molecules. It kept only paths on which the named etchant breaks the named bond, though a water may bind the centre too, and which leave the cluster's other bonds whole. So an attack by another of the molecules, on another bond or on a capping group may be faster. Most of that search ran on a quicker network that we taught to copy the potential, which then refined the lowest. All structures are closed shells, so no path by way of radicals, or of the solid's own electrons and holes, was searched.", "structures_and_vibrations": "B3LYP-D4 in PySCF, in a C-PCM continuum of water with SMD's radii (but at least 2 Å for metals), then converged the lowest candidates, followed each saddle downhill to both its ends by relaxations in short steps, and gave the vibrations, by differences of its forces. Its basis is def2-SVP on H to F, and def2-TZVP on heavier atoms without the main groups' f functions, with diffuse functions on N, chalcogens and halogens. Every structure, vibration and energy here is from DFT or beyond. ", "energies": "Final energies are single points by PySCF, in the def2-TZVPD basis with density fitting, in SMD's continuum of water at 25 °C, with SMD18's radii for Br and I and at least 2 Å for each metal. Elements past Kr have def2's scalar-relativistic core potentials, and there is no other relativity, no spin–orbit coupling and no counterpoise correction. The second continuum is C-PCM, with 1.2 times the van der Waals radii (1.32 Å for H, and at least 2.4 Å for metals) and no surface tensions. The values in a vacuum are on the same structures. There most ions with two or more negative charges don't bind their last electrons, which only the basis holds in. CCSD(T) is a composite estimate of its basis limit in a vacuum, with ωB97M-V's solvation energy added: Hartree–Fock in quadruple zeta, MP2's correlation extrapolated from triple and quadruple zeta (both by PySCF), and Psi4's DLPNO-CCSD(T) less its local MP2 in triple zeta, with its normal cut-offs, but for a tight one on pairs and looser ones on triples. The bases are jun-cc-pV(n+d)Z for H, B to F and Al to Cl, cc-pwCVnZ for the d block, and aug-cc-pwCVnZ less its highest diffuse shell for the heavier p block, with core potentials from Cu on. The d block's outer cores and the heavier p block's d shells are correlated, and other cores are frozen. On 14 small reactions of ours, the local approximation was 0.014 eV (0.6% of their mean size) from canonical CCSD(T) on average, and at most 0.04 eV (3%), and bound every complex a little too weakly.", "charges_and_bond_orders": "Charges, Wiberg's bond orders (both in intrinsic atomic orbitals) and frontier levels are ωB97M-V's in SMD. Atoms are numbered by their lines in that point's own structure, and angles are in degrees.", "free_energies": "A free energy adds to each method's energy the zero-point and thermal terms of a rigid rotor and harmonic oscillator, with Grimme's free-rotor entropy for soft modes, at 1 mol/L. Each state is the lowest arrangement that was found for it, with no symmetry number or entropy of conformers, so values are for one bond. Changes of conformer and of hydrogen bonds, the moves of protons away from an intermediate's centre or within the reactants' and products' complexes, and a metal's uptake of water are all taken to be fast.", "barriers_and_rates": "The barrier is the largest rise in free energy along the path, from the separate reactants, their complex, or any intermediate that is reached before that rise's top. B3LYP-D4, with estimated thermal terms, judges which minima off the path are so reached. But where such a minimum seemed deep enough to raise the barrier, and its way in lay within about 30 kJ/mol of that top, ωB97M-V at 25 °C settles it for all methods. Every method's barrier is along the path that is lowest by ωB97M-V, which needn't be its own lowest. Rates are Eyring's, with no tunnelling or recrossing. The continuum is that of pure water at 25 °C at every temperature, which is a rough stand-in for a hot or concentrated bath, and its own entropy is counted in the energy. Bringing molecules together costs a gas's entropy here, so a barrier from the separate reactants probably grows too fast with temperature, by roughly 15 kJ/mol in 100 K, and these rates give no reliable activation energy."}, "known_errors": "These calculations missed their check against measurements, in every method. On 31 measured rates of molecules in water, ωB97M-V's barriers are 13 kJ/mol (17%) off on average, which is over a hundredfold in rate. It orders 49 of 53 clearly different pairs of molecules' rates rightly, but its differences are about as far off as the measured ones are large. Against 19 etch rates of Si, Ge and their compounds, each taken as one site's barrier, it's 27 kJ/mol (30%) off, and orders only 16 of 21 clear pairs rightly, so it doesn't predict selectivities. Its 22 activation energies are 30 kJ/mol (51%) too low on average. No molecule tested an oxidation, fluoride's attack on Si, or any bond of Si or Ge but Si–O, and nothing tested HfO₂, ZrO₂, a low-k film or any III–V compound but AlN. For bonds of Ge, ωB97M-V rightly makes SiGe slower than Si in TMAH, but with a barrier 40 kJ/mol (46%) too high. That of Ge in H₂O₂ is 57 (83%) too high, which wrongly makes it slower than Si there, though it really etches far faster. In our own tests, three new searches in place of the one, with an earlier and less thorough way of following them up, moved 102 barriers by 4 kJ/mol (6%) on average, 13 of them by over 10, and by at most 26. Converging and vibrating the structures again in a triple-zeta basis on every atom moved 21 smaller cases' barriers by 1.2 kJ/mol (1.4%) on average, and by at most 4. The forces leave out the grid's response. Adding it, on a finer grid, moved 34 structures' free energies by 0.3 kJ/mol on average (0.4% of a typical barrier), and by at most 3.", "separate_reactants": {"about": "The zero of every level is the cluster alone at 1 mol/L, and the etchant together with its waters at 1 mol/L, each in the continuum.", "cluster": {"centre": "Ge1", "centre's_charge": 0.27, "centre's_neighbours": [{"atoms": "Ge1–Ge2", "group": "GeH₃, which leaves", "length_ang": 2.433, "bond_order": 1.0, "charge": 0.27}, {"atoms": "Ge1–H3", "group": "H", "length_ang": 1.543, "bond_order": 0.97, "charge": -0.09, "angle_from_the_leaving_atom": 111}, {"atoms": "Ge1–H4", "group": "H", "length_ang": 1.543, "bond_order": 0.97, "charge": -0.09, "angle_from_the_leaving_atom": 111}, {"atoms": "Ge1–H5", "group": "H", "length_ang": 1.543, "bond_order": 0.97, "charge": -0.09, "angle_from_the_leaving_atom": 111}], "highest_filled_eV": -9.832, "lowest_empty_eV": 1.434}, "etchant_with_its_waters": {"molecules": "HF + 3 H₂O", "highest_filled_eV": -11.694}}, "mechanism": "direct: no adduct of the new group was found to lie on the path", "lowest_path_found": [{"point": "the reactants' complex", "molecules": "Ge₂H₆ + HF + 3 H₂O", "free_energy_at_25_C_kJ_per_mol": {"ωB97M-V": 27.2, "PBE0-D3(BJ)": 25.6, "r²SCAN-D4": 26.8, "LC-ωPBE-D3(BJ)": 26.1, "CCSD(T)": 29.8, "ωB97M-V in C-PCM": 40.8}, "energy_without_thermal_terms_by_ωB97M-V_kJ_per_mol": -18.6, "centre": "Ge1", "centre's_charge": 0.26, "centre's_neighbours": [{"atoms": "Ge1–Ge2", "group": "GeH₃, which leaves", "length_ang": 2.437, "bond_order": 1.0, "charge": 0.26}, {"atoms": "Ge1–H7", "group": "H", "length_ang": 1.543, "bond_order": 0.97, "charge": -0.08, "angle_from_the_leaving_atom": 110}, {"atoms": "Ge1–H8", "group": "H", "length_ang": 1.54, "bond_order": 0.97, "charge": -0.09, "angle_from_the_leaving_atom": 111}, {"atoms": "Ge1–H9", "group": "H", "length_ang": 1.543, "bond_order": 0.97, "charge": -0.09, "angle_from_the_leaving_atom": 111}], "imaginary_modes_counted_as_real_per_cm": ["6i"]}, {"point": "saddle 1", "what": "Between the two ends of its descents, Ge1–F3 forms, Ge1–Ge2 breaks, H13 moves from O4 to Ge2, H17 moves from F3 to O5, H18 moves from O6 to O4 and H19 moves from O5 to O6.", "unstable_mode_per_cm": "517i", "that_mode_mostly_changes": ["Ge2–H13", "O4–H13"], "free_energy_at_25_C_kJ_per_mol": {"ωB97M-V": 156.2, "PBE0-D3(BJ)": 158.0, "r²SCAN-D4": 149.5, "LC-ωPBE-D3(BJ)": 167.4, "CCSD(T)": 171.9, "ωB97M-V in C-PCM": 165.8}, "energy_without_thermal_terms_by_ωB97M-V_kJ_per_mol": 123.8, "centre": "Ge1", "centre's_charge": 0.83, "centre's_neighbours": [{"atoms": "Ge1–Ge2", "group": "GeH₃, which leaves", "length_ang": 3.451, "bond_order": 0.09, "charge": -0.23}, {"atoms": "Ge1–F3", "group": "F", "length_ang": 1.843, "bond_order": 0.54, "charge": -0.6, "hydrogen_bonds_accepted": 1, "angle_from_the_leaving_atom": 176}, {"atoms": "Ge1–H7", "group": "H", "length_ang": 1.526, "bond_order": 0.94, "charge": -0.09, "angle_from_the_leaving_atom": 77}, {"atoms": "Ge1–H8", "group": "H", "length_ang": 1.526, "bond_order": 0.94, "charge": -0.09, "angle_from_the_leaving_atom": 83}, {"atoms": "Ge1–H9", "group": "H", "length_ang": 1.53, "bond_order": 0.94, "charge": -0.08, "angle_from_the_leaving_atom": 75}], "other_changing_bonds": [{"atoms": "Ge2–H13", "length_ang": 1.997, "bond_order": 0.39}, {"atoms": "O4–H13", "length_ang": 1.137, "bond_order": 0.5}, {"atoms": "O4–H18", "length_ang": 1.037, "bond_order": 0.63}, {"atoms": "O6–H18", "length_ang": 1.518, "bond_order": 0.2}], "other_imaginary_modes_counted_as_real_per_cm": ["47i"]}, {"point": "the products' complex", "molecules": "GeH₅OF + GeH₄ + 2 H₂O", "free_energy_at_25_C_kJ_per_mol": {"ωB97M-V": 24.6, "PBE0-D3(BJ)": 43.5, "r²SCAN-D4": 36.2, "LC-ωPBE-D3(BJ)": 29.7, "CCSD(T)": 37.2, "ωB97M-V in C-PCM": 31.3}, "energy_without_thermal_terms_by_ωB97M-V_kJ_per_mol": -10.0, "centre": "Ge1", "centre's_charge": 0.86, "centre's_neighbours": [{"atoms": "Ge1–Ge2", "group": "GeH₄, which leaves", "length_ang": 4.118, "bond_order": 0, "charge": 0.39}, {"atoms": "Ge1–F3", "group": "F", "length_ang": 1.859, "bond_order": 0.5, "charge": -0.66, "hydrogen_bonds_accepted": 0}, {"atoms": "Ge1–O5", "group": "OH₂", "length_ang": 2.457, "bond_order": 0.19, "charge": -0.76, "hydrogen_bonds_accepted": 0}, {"atoms": "Ge1–H7", "group": "H", "length_ang": 1.528, "bond_order": 0.94, "charge": -0.11}, {"atoms": "Ge1–H8", "group": "H", "length_ang": 1.529, "bond_order": 0.94, "charge": -0.1}, {"atoms": "Ge1–H9", "group": "H", "length_ang": 1.527, "bond_order": 0.94, "charge": -0.11}], "imaginary_modes_counted_as_real_per_cm": ["154i"]}], "barrier": {"at_25_C_kJ_per_mol": {"ωB97M-V": 156.2, "PBE0-D3(BJ)": 158.0, "r²SCAN-D4": 149.5, "LC-ωPBE-D3(BJ)": 167.4, "CCSD(T)": 171.9, "ωB97M-V in C-PCM": 165.8}, "range_over_the_methods_kJ_per_mol": 22.4, "that_range_as_percent_of_ωB97M-V's_barrier": 14, "by_ωB97M-V_it_runs": "from the separate reactants to saddle 1", "its_parts_by_ωB97M-V_kJ_per_mol": {"energy_in_a_vacuum": 159.8, "the_continuum": -36.0, "zero_point_energy": -8.8, "thermal_enthalpy": 3.5, "minus_T_times_entropy": 37.7}, "the_same_rise_by_the_structures'_B3LYP-D4_kJ_per_mol": 162.3}, "rates": [{"celsius": 25, "barrier_by_ωB97M-V_kJ_per_mol": 156.2, "log10_of_the_rate_per_second_with_1_mol_per_L_of_etchant": {"ωB97M-V": -14.6, "PBE0-D3(BJ)": -14.9, "r²SCAN-D4": -13.4, "LC-ωPBE-D3(BJ)": -16.5, "CCSD(T)": -17.3, "ωB97M-V in C-PCM": -16.3}, "log10_of_the_dilute_rate_constant_from_the_separate_reactants_by_ωB97M-V_L_per_mol_s": -14.6}, {"celsius": 80, "barrier_by_ωB97M-V_kJ_per_mol": 164.2, "log10_of_the_rate_per_second_with_1_mol_per_L_of_etchant": {"ωB97M-V": -11.4, "PBE0-D3(BJ)": -11.7, "r²SCAN-D4": -10.4, "LC-ωPBE-D3(BJ)": -13.1, "CCSD(T)": -13.7, "ωB97M-V in C-PCM": -12.8}}], "net_reaction": {"about": "That bond's reaction with the neutral reagent, between separate molecules in the continuum with no explicit water, each at 1 mol/L but for water, which is pure. Against eight measured equilibria, ωB97M-V's net reactions are 28 kJ/mol (109%) too favourable for the four in which HF replaces a borate's OH, and 6 (47%) off on average for the rest. Against the NBS tables (Wagman et al., J. Phys. Chem. Ref. Data 11, Suppl. 2, 1982), ωB97M-V in SMD hydrates a lone HF 14 kJ/mol (43%) too weakly, and a water 4 kJ/mol (16%) too strongly, which by itself makes the side with HF too high.", "smiles": "F + [GeH3][GeH3] >> [F][GeH3] + [GeH4]", "free_energy_at_25_C_kJ_per_mol": {"ωB97M-V": -28.0, "PBE0-D3(BJ)": -13.9, "r²SCAN-D4": -25.4, "LC-ωPBE-D3(BJ)": -24.0, "CCSD(T)": -18.4, "ωB97M-V in C-PCM": -23.3}, "energy_without_thermal_terms_by_ωB97M-V_kJ_per_mol": -20.4}, "other_saddles_or_held_points": {"about": "These are the structures' own B3LYP-D4 energies, with no thermal terms, above the reactants' complex. None is on the paths above.", "list": [{"between": ["the products' complex", "an intermediate with the bond broken and a new group on the centre"], "is_a_saddle": true, "energy_kJ_per_mol": 139.5, "changing_bonds_ang": ["O–H 1.03", "O–H 1.19", "O–H 1.23"]}, {"between": ["the reactants' complex", "an intermediate with the bond broken and a new group on the centre"], "is_a_saddle": false, "energy_kJ_per_mol": 147.9, "changing_bonds_ang": ["Ge–Ge 4.00"]}]}, "starts_in_the_search": 8729, "doubts": ["Some of these results are doubtful; see the notes after them."], "series": ["Ge–GeH₃, with H or GeH₃ on the centre, in which what changes is the number of GeH₃ groups on the centre", "Ge–GeH₃, with H or OH on the centre, in which what changes is the number of OH groups on the centre", "Ge–GeH₃, with H or F on the centre, in which what changes is the number of F groups on the centre", "MH₃–M′H₃, in which what changes is the elements M and M′", "GeH₃–GeH₃ with each etchant"], "structures_ang": {"the separate cluster": ["Ge -0.333 -0.964 0.664", "Ge 0.333 0.964 -0.664", "H 0.904 -1.778 1.098", "H -1.261 -1.890 -0.148", "H -1.086 -0.516 1.933", "H -0.903 1.782 -1.091", "H 1.267 1.886 0.146", "H 1.079 0.516 -1.937"], "the reactants' complex": ["Ge 1.466 -1.194 0.763", "Ge 1.415 0.917 1.982", "F -0.567 -0.385 -3.009", "O -2.070 0.567 0.307", "O -1.754 -1.569 -1.266", "O -0.279 1.856 -1.349", "H 2.747 -1.983 1.106", "H 1.450 -0.946 -0.757", "H 0.251 -2.073 1.122", "H -0.001 1.219 2.516", "H 1.837 2.080 1.060", "H 2.381 0.879 3.184", "H -1.056 -0.922 -2.288", "H -1.414 1.115 -0.191", "H -1.694 0.475 1.196", "H -1.164 -2.202 -0.826", "H -1.913 -0.846 -0.591", "H 0.605 1.878 -0.950", "H -0.241 1.134 -2.008"], "saddle 1": ["Ge -0.017 -0.859 1.331", "Ge -3.007 0.212 -0.019", "F 1.542 -1.378 2.167", "O -0.571 0.604 -1.928", "O 3.356 -0.325 0.331", "O 1.701 1.360 -1.047", "H 0.096 0.660 1.410", "H 0.170 -1.494 -0.044", "H -1.100 -1.487 2.210", "H -4.157 1.002 -0.762", "H -3.747 -1.170 0.164", "H -3.217 0.797 1.431", "H -1.364 0.419 -1.134", "H -0.441 -0.242 -2.394", "H 1.594 2.127 -0.463", "H 3.688 -1.036 -0.239", "H 2.863 -0.783 1.041", "H 0.342 0.871 -1.514", "H 2.267 0.721 -0.540"], "the products' complex": ["Ge -0.955 -1.183 1.585", "Ge -1.259 2.229 -0.701", "F -2.786 -0.864 1.586", "O 2.371 -0.051 -0.436", "O 1.456 -1.653 1.559", "O 0.559 -0.857 -2.345", "H -0.479 0.248 1.832", "H -0.896 -2.164 2.757", "H -0.820 -1.747 0.172", "H -1.543 3.207 -1.856", "H -1.757 0.826 -1.086", "H -1.995 2.703 0.565", "H 0.254 2.182 -0.429", "H 2.145 0.867 -0.219", "H -0.309 -0.694 -1.941", "H 1.851 -1.054 0.870", "H 1.865 -1.383 2.396", "H 1.742 -0.296 -1.158", "H 0.557 -0.316 -3.151"]}, "notes_on_the_results": {"doubts": ["For the products' complex: a further imaginary mode of 154i cm⁻¹ remained, though it was pushed along that mode and relaxed again."]}, "run_times": ["search by a learned potential (OrbMol-v2) plus a model of solvation, 2 runs (11 to 19 atoms): 238 to 1,162 s each on 16 vCPUs (AMD EPYC).", "convergence of saddles, with the descents to their ends, by B3LYP-D4 in C-PCM water, in PySCF, 3 runs (19 atoms): 468 to 1,098 s each on 8 vCPUs (AMD EPYC).", "relaxation of the lowest candidates by B3LYP-D4 in C-PCM water, in PySCF, 3 runs (19 atoms): 69 to 348 s each on 8 vCPUs (AMD EPYC, Intel Xeon).", "vibrations by B3LYP-D4 in C-PCM water, in PySCF, 3 runs (19 atoms): 239 to 380 s each on 16 vCPUs (AMD EPYC, Intel Xeon).", "search by a learned potential (OrbMol-v2) plus a model of solvation, 4 runs (2 to 8 atoms): 11 to 21 s each on 4 vCPUs (AMD EPYC).", "relaxation of the lowest candidates by B3LYP-D4 in C-PCM water, in PySCF, 5 runs (2 to 11 atoms): 12 to 117 s each on 4 vCPUs (AMD EPYC).", "vibrations by B3LYP-D4 in C-PCM water, in PySCF, 5 runs (2 to 11 atoms): 7 to 113 s each on 4 vCPUs (AMD EPYC).", "def2-TZVPD single points in PySCF, in four functionals in SMD water, and in ωB97M-V also in C-PCM and a vacuum, 8 runs (2 to 19 atoms): 11 to 336 s each on 4 vCPUs (AMD EPYC)."]}